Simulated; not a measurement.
{"reaction": "LaCp3 + H2O → LaCp2(OH) + CpH", "what": "Exchange of Cp in tris(cyclopentadienyl)lanthanum with H2O, in the gas", "ligands": {"Cp": "cyclopentadienyl", "OH": "hydroxo"}, "about": "Each species is calculated as one uncharged molecule in vacuum, in its lowest form found, whatever its form in a real solid, liquid or vapour. Molecules are chosen to fill series, and some have never been made.", "series": ["Exchange of Cp in MCp3 with H2O, in the gas", "Exchange of X in LaX3 with H2O, in the gas", "Exchange of Cp in LaCp3 with a co-reactant, in the gas"], "method": {"program": "The DFT code, in Gaussian basis sets, with all electrons and scalar relativity (X2C).", "structures": "Shapes, conformers and spins were searched with the learned potential OrbMol-v2. The lowest few of each spin were then relaxed in PBE0-D3(BJ), which also gave the harmonic vibrations. That used x2c-TZVPPall on C and H, and the energies' basis on other atoms.", "energies": "Single points on those structures, each with a search for lower electronic states, in x2c-TZVPPall (quadruple zeta from K on) with added diffuse functions, and with no counterpoise correction. Open shells are unrestricted, and so is a singlet where that lowers it. Each species has the spin that is lowest in ωB97M-V, which is the main method. ωB97M(2) is a double hybrid.", "CCSD(T)": "On restricted Hartree–Fock orbitals, in x2c-TZVPPall, plus MP2's change on going to x2c-QZVPPall with added diffuse functions. Hf to Hg instead have cc-pwCVTZ-PP and cc-pwCVQZ-PP, with core potentials. The valence is correlated, with any shells just under it, and the rest is frozen. It isn't extrapolated to a complete basis.", "thermal_terms": "An ideal gas at 1 bar, of rigid rotors with PBE0-D3(BJ)'s unscaled harmonic vibrations. The entropy of modes under about 100 cm⁻¹ is damped by Grimme's formula. Only one conformer counts, so entropies and free energies of floppy molecules are rough. All the methods share these terms, and the spin–orbit shift.", "charges_and_bond_orders": "Intrinsic charges and spin populations come from the DFT code's own form of intrinsic atomic orbitals, and bond orders are Wiberg–Mayer indices in similar orbitals.", "spin_orbit_coupling": "Its shift is that of self-consistent two-component PBE0, in a triple-zeta basis with spin–orbit core potentials on heavy atoms. A light degenerate radical has its first-order lowering instead, and a free F, Cl or Br atom has its hydride's shift plus that lowering (an atom's from the DFT code's built-in PBE atom)."}, "check_against_measurements": "This reaction counts as unchecked, as the check had too few cases like it. On 30 measured exchange enthalpies (nearly all the mean, per ligand, of replacing all of a centre's halides, methyls or hydrides with HF or water), ωB97M-V is off by a mean of 5 kJ/mol (11%), and passes the marks that were set beforehand.", "check_of_the_search": "Of 139 random reactions that were searched again, with 2.5 times the effort and other random starts, 0 of 263 species and 2 of 32 saddles came out over 4 kJ/mol lower. The largest fall in a barrier was 41 kJ/mol (13%). The reaction enthalpies moved by a mean of 0.1 kJ/mol (0.04%). That leaves out 1 whose repeat hadn't ended.", "products_less_reactants": {"enthalpy_at_298_K_kJ_per_mol": {"ωB97M-V": 53.0, "PBE0-D3(BJ)": 53.4, "r²SCAN-D4": 47.2, "ωB97M(2)": 58.0, "CCSD(T)": 56.0}, "agreement": "The 5 values agree on its sign. They span 11 kJ/mol, or 20% of ωB97M-V's.", "its_parts_kJ_per_mol": {"ωB97M-V electronic energy": 57.0, "spin–orbit shift": -0.1, "PBE0-D3(BJ) zero-point energy": -1.6, "heating to 298 K": -2.4}, "PBE0-D3(BJ)_entropy_at_298_K_J_per_mol_K": 66, "ωB97M-V_Gibbs_energy_at_1_bar_kJ_per_mol": {"298 K": 33, "500 K": 20, "700 K": 7}, "D3(BJ)_dispersion's_part_of_PBE0's_value_kJ_per_mol": 17.0}, "barrier": {"path": "One step, in the reactant's spin, in which one molecule of the co-reactant binds to the centre, and passes a hydrogen to the leaving ligand's donor atom. No other mechanism was searched, and one may be faster. Any complex of the two reactants isn't calculated here. Where a Lewis acid meets a base such as NH3 or H2O, the barrier from their complex can be higher by 100 kJ/mol or more.", "search": "It's the lowest found in 32 tries with the learned potential OrbMol-v2, refined in PBE0-D3(BJ). Only the potential's own saddle, which lies close by, was followed downhill to both sides.", "check_against_measurements": "This kind of step is unchecked, as the check had no such case. A check on 9 measured activation energies (of β-hydride elimination from alkyls of B, Al and Ga, and of the decay of SiH4, Si2H6 and GeH4) missed its marks, as only 5 gave a saddle in PBE0. With ωB97M-V added for such saddles, 9 of the same cases give one, and ωB97M-V is off by a mean of 10 kJ/mol (6.3%), and most on Si2H6, whose saddle lies under its products. Its changes between like molecules are 83% off, and too few are clear for a verdict.", "notes": ["In enthalpy the saddle lies below the separate products, so parting those takes more than this barrier."], "from_the_separate_reactants_to_the_saddle_without_tunnelling": {"enthalpy_at_298_K_kJ_per_mol": {"ωB97M-V": 33.9, "PBE0-D3(BJ)": 27.7, "r²SCAN-D4": 12.1, "ωB97M(2)": 36.2, "CCSD(T)": 36.7}, "agreement": "The 5 values agree on its sign. They span 25 kJ/mol, or 72% of ωB97M-V's.", "its_parts_kJ_per_mol": {"ωB97M-V electronic energy": 44.9, "spin–orbit shift": 0.0, "PBE0-D3(BJ) zero-point energy": -7.3, "heating to 298 K": -3.7}, "PBE0-D3(BJ)_entropy_at_298_K_J_per_mol_K": -133, "ωB97M-V_Gibbs_energy_at_1_bar_kJ_per_mol": {"298 K": 74, "500 K": 102, "700 K": 129}, "D3(BJ)_dispersion's_part_of_PBE0's_value_kJ_per_mol": -10.3}, "saddle_in_PBE0-D3(BJ)": {"imaginary_wavenumber_cm⁻¹": 896, "breaking": [{"bond": "O–H", "length_Å": 1.403, "order": 0.27}, {"bond": "La–C", "length_Å": 3.112, "order": 0.06}], "forming": [{"bond": "C–H", "length_Å": 1.285, "order": 0.51}, {"bond": "La–O", "length_Å": 2.333, "order": 0.58}], "moving_hydrogen's_intrinsic_charge_e": 0.28, "centre's_intrinsic_charge_e": 1.19, "atoms_Å": "La 0.000 0.000 0.000; C -1.804 1.393 -1.645; C -1.291 0.357 -2.452; C 0.057 0.654 -2.738; C 0.380 1.863 -2.101; C -0.770 2.320 -1.422; H -2.814 1.465 -1.271; H -1.841 -0.502 -2.807; H 0.728 0.048 -3.330; H 1.338 2.361 -2.133; H -0.851 3.237 -0.854; C 2.864 0.006 1.217; C 2.850 1.259 0.478; C 1.946 2.107 1.061; C 1.404 1.464 2.229; C 1.975 0.223 2.347; H 3.800 -0.534 1.360; H 3.417 1.449 -0.422; H 1.674 3.091 0.705; H 0.670 1.893 2.897; H 1.778 -0.497 3.128; C -1.498 -2.300 0.616; C -2.455 -1.301 0.361; C -2.393 -0.361 1.410; C -1.404 -0.791 2.319; C -0.848 -1.985 1.826; H -1.303 -3.163 -0.004; H -3.124 -1.263 -0.485; H -3.016 0.515 1.515; H -1.132 -0.297 3.240; H -0.065 -2.564 2.295; O 1.638 -1.561 -0.569; H 2.352 -0.853 0.410; H 1.724 -2.510 -0.500"}}, "rates": {"method": "Transition-state theory for this one path, with no tunnelling or recrossing, for a free precursor molecule in 100 Pa of the co-reactant. It's capped where the step or its reverse would outrun the collisions of hard spheres 5 Å across. Where the two bind by over about 90 kJ/mol, most of the precursor can be held as their complex, and reacts more slowly than this. It's the forward rate alone, in the high-pressure limit, so a small molecule at a reactor's pressure can be far slower, and a surface far faster. The rates aren't checked against measurements, and an error of 10 kJ/mol changes one 8-fold at 300 °C. The methods share their entropies, whose error can be tenfold too, and isn't in the spread.", "200 °C": {"log10_of_the_rate_per_s": {"ωB97M-V": -0.8, "PBE0-D3(BJ)": -0.1, "r²SCAN-D4": 1.6, "ωB97M(2)": -1.1, "CCSD(T)": -1.1}, "spread_across_methods_in_powers_of_ten": 2.7, "in_ωB97M-V": {"set_by": "the saddle", "ΔH_kJ_per_mol": 35, "log10_of_the_prefactor_of_exp(−ΔH/RT)_per_s": 3.0}}, "300 °C": {"log10_of_the_rate_per_s": {"ωB97M-V": -0.1, "PBE0-D3(BJ)": 0.5, "r²SCAN-D4": 1.9, "ωB97M(2)": -0.3, "CCSD(T)": -0.4}, "spread_across_methods_in_powers_of_ten": 2.2, "in_ωB97M-V": {"set_by": "the saddle", "ΔH_kJ_per_mol": 35, "log10_of_the_prefactor_of_exp(−ΔH/RT)_per_s": 3.1}}, "400 °C": {"log10_of_the_rate_per_s": {"ωB97M-V": 0.4, "PBE0-D3(BJ)": 0.9, "r²SCAN-D4": 2.1, "ωB97M(2)": 0.2, "CCSD(T)": 0.2}, "spread_across_methods_in_powers_of_ten": 1.9, "in_ωB97M-V": {"set_by": "the saddle", "ΔH_kJ_per_mol": 36, "log10_of_the_prefactor_of_exp(−ΔH/RT)_per_s": 3.2}}}, "species": [{"species": "LaCp3", "name": "tris(cyclopentadienyl)lanthanum", "formula": "C15H15La", "spin": "singlet", "starts_relaxed": {"by the learned potential": 32, "by DFT, until clearly higher": 1}, "in_PBE0-D3(BJ)": {"bonds_to_the_centre": [{"ligand": "Cp", "count": 3, "binds": "by 5 of its 5 possible donor atoms", "distances_Å": {"La–C": [2.808, 2.81, 2.814, 2.815, 2.832]}, "sum_of_those_bonds'_orders": 1.06, "ligand's_intrinsic_charge_e": -0.38}], "angles_degrees": {"Cp–La–Cp": [120]}, "centre's_charge_e": {"intrinsic": 1.15, "Bader": 1.88}, "dipole_moment_D": 0.01, "highest_filled_level_eV": -5.94, "orbital_gap_eV": 4.54, "zero_point_energy_kJ_per_mol": 657.5, "entropy_at_298_K_J_per_mol_K": 501, "strongest_harmonic_infrared_bands_[cm⁻¹,km/mol]": [[230, 32], [263, 60], [783, 587], [793, 90], [1039, 93]], "atoms_Å": "La 0.000 0.000 0.000; C -1.678 0.941 -2.046; C -0.981 -0.130 -2.630; C 0.368 0.259 -2.779; C 0.499 1.575 -2.300; C -0.761 1.994 -1.834; H -2.733 0.961 -1.811; H -1.404 -1.080 -2.923; H 1.156 -0.336 -3.221; H 1.406 2.159 -2.287; H -0.994 2.967 -1.423; C 2.585 -0.332 1.067; C 2.692 0.777 0.198; C 1.975 1.843 0.767; C 1.424 1.395 1.987; C 1.813 0.057 2.177; H 3.047 -1.299 0.923; H 3.238 0.803 -0.733; H 1.873 2.835 0.350; H 0.839 1.990 2.676; H 1.560 -0.564 3.022; C -1.232 -2.513 0.309; C -2.313 -1.632 0.126; C -2.390 -0.798 1.256; C -1.367 -1.179 2.152; C -0.651 -2.237 1.567; H -0.924 -3.291 -0.376; H -2.965 -1.597 -0.734; H -3.130 -0.027 1.427; H -1.177 -0.741 3.121; H 0.187 -2.757 2.007"}}, {"species": "H2O", "name": "water", "formula": "H2O", "smiles": "O", "spin": "singlet"}, {"species": "LaCp2(OH)", "name": "bis(cyclopentadienyl)(hydroxo)lanthanum", "formula": "C10H11LaO", "spin": "singlet", "starts_relaxed": {"by the learned potential": 32, "by DFT, until clearly higher": 1}, "in_PBE0-D3(BJ)": {"bonds_to_the_centre": [{"ligand": "Cp", "count": 2, "binds": "by 5 of its 5 possible donor atoms", "distances_Å": {"La–C": [2.814, 2.815, 2.819, 2.821, 2.838]}, "sum_of_those_bonds'_orders": 1.01, "ligand's_intrinsic_charge_e": -0.42}, {"ligand": "OH", "count": 1, "distances_Å": {"La–O": 2.135}, "bond_order": 1.07, "relaxed_force_constant_N_per_m": 248, "ligand's_intrinsic_charge_e": -0.39}], "angles_degrees": {"Cp–La–Cp": [126], "Cp–La–O": [117]}, "centre's_charge_e": {"intrinsic": 1.23, "Bader": 2.01}, "dipole_moment_D": 0.94, "highest_filled_level_eV": -6.34, "orbital_gap_eV": 5.1, "zero_point_energy_kJ_per_mol": 468.8, "entropy_at_298_K_J_per_mol_K": 482, "strongest_harmonic_infrared_bands_[cm⁻¹,km/mol]": [[326, 159], [396, 118], [532, 195], [782, 338], [3955, 93]], "atoms_Å": "La 0.000 0.000 0.000; C 2.333 -0.646 1.481; C 1.541 0.119 2.358; C 0.408 -0.649 2.708; C 0.494 -1.879 2.036; C 1.682 -1.876 1.269; H 3.273 -0.342 1.044; H 1.782 1.104 2.733; H -0.384 -0.348 3.379; H -0.218 -2.689 2.104; H 2.048 -2.692 0.662; C 0.826 0.070 -2.692; C -0.050 1.167 -2.566; C 0.577 2.126 -1.750; C 1.847 1.629 -1.383; C 2.002 0.360 -1.968; H 0.645 -0.822 -3.278; H -1.031 1.253 -3.009; H 0.170 3.091 -1.480; H 2.581 2.142 -0.777; H 2.872 -0.276 -1.887; O -2.132 -0.060 0.102; H -3.085 -0.084 0.144"}}, {"species": "CpH", "name": "cyclopentadiene", "formula": "C5H6", "smiles": "C1=CCC=C1", "spin": "singlet"}], "run_times": ["search over shapes, conformers and spins, with the learned potential OrbMol-v2, 4 runs (3 to 31 atoms): 13 to 206 s each on 4 vCPUs (AMD EPYC, Intel Xeon).", "PBE0-D3(BJ) relaxations and vibrations, in the DFT code, 2 runs (23 to 31 atoms): 166 to 278 s each on 16 vCPUs (AMD EPYC).", "single points in four functionals, with PBE0's charges and bond orders, in the DFT code, 3 runs (23 to 34 atoms): 126 to 210 s each on 16 vCPUs (AMD EPYC).", "PBE0-D3(BJ) relaxations and vibrations, in the DFT code, 2 runs (3 to 11 atoms): 7 to 23 s each on 4 vCPUs (AMD EPYC).", "single points in four functionals, with PBE0's charges and bond orders, in the DFT code, 2 runs (3 to 11 atoms): 13 to 40 s each on 4 vCPUs (AMD EPYC).", "PBE0 single points without and with spin–orbit coupling, in the DFT code, 2 runs (31 to 34 atoms): 15 to 19 s each on 16 vCPUs (AMD EPYC).", "CCSD(T) in a triple-zeta basis, and MP2 in a quadruple-zeta one, in the DFT code, 3 runs (23 to 34 atoms): 41 to 145 s each on one H200.", "PBE0 single points without and with spin–orbit coupling, in the DFT code, 2 runs (3 to 11 atoms): 3 to 6 s each on 4 vCPUs (AMD EPYC).", "CCSD(T) in a triple-zeta basis, and MP2 in a quadruple-zeta one, in the DFT code (3 atoms): 3 s on 4 vCPUs (AMD EPYC).", "PBE0 single points without and with spin–orbit coupling, in the DFT code (23 atoms): 14 s on 8 vCPUs (AMD EPYC).", "CCSD(T) in a triple-zeta basis, and MP2 in a quadruple-zeta one, in the DFT code (11 atoms): 24 s on 8 vCPUs (AMD EPYC).", "search for the saddle point, with the learned potential OrbMol-v2 (34 atoms): 1,057 s on 4 vCPUs (AMD EPYC).", "PBE0-D3(BJ) saddle search and vibrations, in the DFT code (34 atoms): 306 s on 16 vCPUs (AMD EPYC)."]}